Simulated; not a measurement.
{"formula": "Rb2HgIn2I6", "space_group": "P-1", "property": "Bader charges", "method": {"name": "r²SCAN+rVV10, with Bader's analysis of the density", "program": "our DFT code", "known_error": "In our tests on over 100 crystals, our DFT code's and VASP's mean charges of an element differed by 0.01 e in the median, and by about 0.3 e at most, in perchlorates, where our DFT code's match a calculation with all the electrons."}, "notes": ["A Bader charge is not an oxidation state: in a salt it's usually smaller, and in an alloy it also counts how the atoms share the space.", "Our own script averages the atoms' charges, and gives any maximum of the density on a bond between two like atoms of a non-metal or metalloid to those atoms.", "The values leave out spin–orbit coupling.", "The remaining notes are on the crystal's structure and ground state.", "The gap of a halide in r²SCAN+rVV10 is typically 25 to 35% too narrow, by our tests."], "caution": "The crystal's structure or ground state is in some doubt; see the notes after the results.", "values": {"mean_charges_e": {"Rb": 0.84, "Hg": -0.07, "In": 0.91, "I": -0.57}, "mean_basin_volumes_Å3": {"Rb": 30.5, "Hg": 30.9, "In": 23.4, "I": 52.2}}, "structure": {"cell": {"a": 5.173, "b": 9.803, "c": 10.572, "alpha": 104.94, "beta": 118.38, "gamma": 87.75}, "sites": [["Rb", "2i", 0.4211, 0.2894, 0.6573], ["Hg", "1a", 0, 0, 0], ["In", "2i", 0.2509, 0.8158, 0.8636], ["I", "2i", 0.0932, 0.4392, 0.3301], ["I", "2i", 0.3555, 0.9025, 0.6482], ["I", "2i", 0.7648, 0.6969, 1.0435]], "relaxed_in": "r²SCAN+rVV10", "starting_structure": "a calculated one from the Alexandria database"}, "ground_state": {"method": "r²SCAN+rVV10", "program": "our DFT code", "energy_above_hull_meV_per_atom": 0, "magnetic_order": "none"}, "notes_on_the_results": {"notes": ["The remaining notes are on the crystal's structure and ground state.", "The crystal's relaxation moved far from the starting structure."]}, "run_times": {"this_property": ["Our DFT code, r²SCAN+rVV10 single point with Bader charges (11 atoms, 96 k-points): 33 s on 16 vCPUs (Intel Xeon)."]}}